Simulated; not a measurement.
{"step": "CH2NCH* → CHNCH* + H*", "face": "tetragonal MoSi₂(112)", "about": "Part of a network of reactions for the thermal atomic layer deposition of MoSi2 on itself. The slab was cut from the crystal at rev-vdW-DF2's lattice (a = 3.215, c = 7.867 Å), and is 8.3 Å thick, with its lowest 57% of atoms held and Si outermost. In rev-vdW-DF2 it had the lowest surface energy of 19 endings of 9 low-index faces that aren't polar, each in its smallest cell, at chemical potentials midway between those of the film's equilibria with its two neighbouring solids. In rev-vdW-DF2's tests of this slab with Cl, CO and an adatom, a finer k-mesh than the energies' moved an energy of adsorption by up to 0.02 eV (1.8%), a wider cell (where the site was the same) by 0.03 eV (2.3%), and more held layers by 0.09 eV (7.4%), where the percentages are of those energies' mean size. Its outer atoms shift off their symmetric places, in patterns that lie within 0.02 eV a cell of one another. The film is taken to be this form of the crystal, though it may grow in another, or be amorphous.", "method": "Plane-wave PAW DFT in our DFT code. rev-vdW-DF2 made the structures and vibrations, from starts that learned potentials proposed, and r²SCAN+rVV10, optB88-vdW and RPBE are single points on those structures. optB88-vdW is close kin to rev-vdW-DF2, so their agreement shows little, and RPBE has no dispersion, so it binds large fragments too weakly. A star marks what is adsorbed. Each fragment is alone in its cell on a clean face, where a film that grows is crowded and rough. Energies are electronic, with no zero-point energy unless they say so. The slab is Mo24Si60, with its lowest 48 atoms held, in a cell of 1.24 nm² by 25 Å, with a dipole correction. Its k-mesh is 2×2 shifted for structures and 3×3 for energies, which are extrapolated from a Gaussian smearing of 0.2 eV. Each energy had a search for lower electronic states. rev-vdW-DF2's also tested for a magnet, and the other methods have spin only where it found one. Wavenumbers are with the slab held still, so by the reduced mass the stretch of a bond to one of its atoms is too low, by up to about half where that atom is much the lighter. Reactants and products are each at their lowest found, and apart, from runs that aren't among those timed here. Atoms count as bonded within 1.22 times the sum of their covalent radii plus 0.1 Å, and hollows of different stacking aren't told apart.", "search": "The learned potential PET-MAD began 18 scans and 40 guesses with the bonds half made, and refined the lowest, which it also tried at 24 other places. Another learned potential climbed from 32 copies of the lowest tops. DFT tried 3 of the lowest paths, and a lower one may exist. Moves between sites and conformers are taken to be faster than the step. One calculator jumped between all these structures, which is the likely cause of any warning on its trajectory's energy.", "known_errors": ["Against 15 barriers of small molecules on Ru, Rh, Ir and NiAl, derived from measurements (three are those of functionals that match molecular beams, one of them RPBE), the mean absolute error was 0.41 eV (46% of the mean size) in rev-vdW-DF2, 0.50 (55%) in r²SCAN+rVV10, 0.35 (39%) in optB88-vdW and 0.16 (18%) in RPBE. On average rev-vdW-DF2 put the 7 from the gas 0.56 eV (77%) too low, the 5 splittings on the surface 0.29 eV (31%) too low and the 3 recombinations 0.28 eV (22%) too high. In rev-vdW-DF2, 29 differences between them of over 0.2 eV (0.87 on average) were 58% off, and 86% had the right sign. So rev-vdW-DF2 missed our pass mark (0.2 eV and 25%, with differences under 50% off and 85% right in sign). RPBE met it. Trends between faces are barely tested. No measured case had a halogen, a precursor or a large ligand, or was on Mo or a silicide.", "A random 162 steps were searched again on PET-MAD alone, about three times as hard and from another seed. In rev-vdW-DF2 its top was over 0.1 eV lower (about 14% of a typical barrier) in 24, and that much higher in 11. Only 10 of the lower ones were converged saddles that lead to the products, and those were at most 0.5 eV lower.", "As a test of the program alone, VASP made r²SCAN+rVV10 single points on the same structures for 1099 steps of smaller fragments without spin. Its barriers differed from our DFT code's by a mean 0.004 eV (0.6% of their mean size), and by at most 0.03."], "outcome": "The top is a saddle that was converged on DFT's forces, with a negative curvature along its mode. DFT relaxations from its two sides gave the structures before and after it. Those could stop at 0.05 eV/Å, so either may be a shelf and no true minimum.", "top_above_the_reactants_eV": {"rev-vdW-DF2": 1.29, "r²SCAN+rVV10": 1.36, "optB88-vdW": 1.36, "RPBE": 1.55, "range": "0.26 eV, 19% of their mean size (0.07 eV without RPBE)"}, "reaction_energy_eV": {"rev-vdW-DF2": 0.38, "r²SCAN+rVV10": 0.32, "optB88-vdW": 0.39, "RPBE": 0.52, "range": "0.20 eV, 50% of their mean size (0.07 eV without RPBE)", "signs": "agree"}, "rates": {"about": "By transition-state theory, at kT/h over the highest in free energy of the top and the two sides, with no tunnelling, diffusion or count of equivalent paths. Where two fragments meet, a constant is per site, and is to be multiplied by both coverages. The adsorbate's atoms vibrate harmonically on a rigid slab, with imaginary modes and those under 50 cm⁻¹ raised to that, which understates the entropy of what is loosely bound.", "°C": [200, 300, 400], "forward": {"rev-vdW-DF2_zero_point_change_to_the_top_eV": -0.18, "rev-vdW-DF2_prefactor_over_the_top_at_300_°C_per_s": "5.6e+12", "log10_rate_constant_per_s": {"rev-vdW-DF2": [0.8, 2.9, 4.4], "r²SCAN+rVV10": [0.0, 2.3, 3.9], "optB88-vdW": [0.0, 2.3, 3.9], "RPBE": [-2.0, 0.7, 2.5], "range": [2.8, 2.2, 1.9], "range_without_RPBE": [0.8, 0.6, 0.5]}}, "backward": {"rev-vdW-DF2_zero_point_change_to_the_top_eV": -0.05, "rev-vdW-DF2_prefactor_over_the_top_at_300_°C_per_s": "4.7e+12", "log10_rate_constant_per_s": {"rev-vdW-DF2": [3.4, 5.1, 6.2], "r²SCAN+rVV10": [2.1, 3.9, 5.2], "optB88-vdW": [2.8, 4.5, 5.7], "RPBE": [2.2, 4.0, 5.3], "range": [1.3, 1.2, 1.0], "range_without_RPBE": [1.3, 1.2, 1.0]}}}, "in_rev-vdW-DF2": {"apart": {"CH2NCH*": "C to 1 Si (×2); N to 1 Si", "CHNCH*": "C to 1 Si (×2); N to 1 Si", "H*": "H to 1 Si"}, "along_the_path": {"before": {"eV_against_the_top_on_the_structures_mesh": -1.3, "parting_C4–H5_Å": 1.1, "bonded": "C to 1 Si (×2); N to 1 Si"}, "top": {"eV_against_the_top_on_the_structures_mesh": 0.0, "parting_C4–H5_Å": 1.72, "bonded": "C to 1 Mo and 1 Si; N to 1 Si; C to 1 Si; H to 1 Mo and 1 Si"}, "after": {"eV_against_the_top_on_the_structures_mesh": -0.02, "parting_C4–H5_Å": 2.0, "bonded": "C to 1 Si (×2); N to 1 Si; H to 1 Mo and 1 Si"}}, "at_the_top": {"bonds_to_the_slab_Å": {"C1–Si(s)": [1.84], "C1–Mo(s)": [2.7], "N3–Si(s)": [1.87], "C4–Si(s)": [1.9], "H5–Si(s)": [1.84], "H5–Mo(s)": [1.87]}, "own_bonds_Å": {"C1–H2": 1.09, "C1–N3": 1.42, "N3–C4": 1.37, "C4–H6": 1.1}, "bader_charge_e": -2.31, "bader_charges_e": {"C1": -0.51, "H2": 0.06, "N3": -1.39, "C4": -0.23, "H5": -0.3, "H6": 0.07}, "work_function_eV": {"clean": 4.58, "with_it": 4.19}, "d_band_centre_of_the_bonded_atoms_when_clean_eV": -0.28, "largest_move_of_a_slab_atom_Å": 0.51, "wavenumbers_cm-1": "434i 189 347 359 396 462 588 662 697 743 879 975 1143 1206 1234 1372 3017 3054", "structure_Å": "C1 0.00 0.00 0.94; H2 0.51 0.43 1.81; N3 -1.34 0.42 0.75; C4 -1.84 1.64 1.11; H5 -0.67 2.60 0.28; H6 -1.45 2.13 2.01; Mo(s) 1.69 0.44 -1.11; Si(s) 0.42 -1.54 0.02; Si(s) -2.42 -0.60 -0.40; Si(s) -3.31 2.19 0.03; Mo(s) -1.43 3.55 -1.13; Si(s) 0.98 2.78 -0.50"}}, "doubts": ["Some of these results are doubtful; see the notes after them."], "notes_on_the_results": {"doubts": ["CHNCH* moves distant atoms of the slab by up to 0.46 Å, so its energy may include a change of the face itself.", "The top moves distant atoms of the slab by up to 0.46 Å, so its energy may include a change of the face itself."]}, "run_times": ["a search for a fragment's poses with the learned potential PET-MAD (90 atoms): 579 s on 16 vCPUs (AMD EPYC).", "a search for a step's saddles with the learned potential PET-MAD (90 atoms): 686 s on 16 vCPUs (AMD EPYC).", "rev-vdW-DF2 search for a saddle and its ends in our DFT code, with the learned potential PET-MAD choosing the steps (90 atoms): 992 s on 16 vCPUs (AMD EPYC).", "rev-vdW-DF2 relaxation of a slab in our DFT code (84 atoms): 23 s on 16 vCPUs (AMD EPYC).", "rev-vdW-DF2 single point on a slab in our DFT code, with a search for lower electronic states, 3 runs (84 to 90 atoms): 16 to 293 s each on 16 vCPUs (AMD EPYC).", "r²SCAN+rVV10 single point on a slab in our DFT code, with a search for lower electronic states, 2 runs (84 to 90 atoms): 92 to 181 s each on 16 vCPUs (AMD EPYC).", "optB88-vdW single point on a slab in our DFT code, with a search for lower electronic states, 2 runs (84 to 90 atoms): 29 to 66 s each on 16 vCPUs (AMD EPYC).", "RPBE single point on a slab in our DFT code, with a search for lower electronic states, 2 runs (84 to 90 atoms): 41 to 43 s each on 16 vCPUs (AMD EPYC).", "searches for saddles and their ends with a learned potential, and not DFT (90 atoms): 18 s on one shared H100.", "rev-vdW-DF2 force constants of an adsorbate by finite differences in our DFT code (90 atoms): 641 s on 16 vCPUs (AMD EPYC)."]}